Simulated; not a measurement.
{"property": "hyperfine couplings of a paramagnetic defect, as ESR and ENDOR would see them", "host": "quartz-type GeO₂", "formula": "GeO2", "defect": "F on a site of O next to Si on a site of Ge", "symbol": "F_O–Si_Ge", "charge": 0, "spin_S": "1/2", "method": "Every coupling is calculated by DFT, and not measured, in the plane-wave PAW program VASP 6.6.1 (a patched build), with the tensors as in Szász, Hornos, Marsman and Gali (Phys. Rev. B 88, 075202). Each is under its method's name: the screened hybrid HSE06; DD-PBE0, an unscreened hybrid with a share of 1/ε∞ = 0.339 of exact exchange (with ε∞ from r²SCAN in our DFT code); the meta-GGA r²SCAN; or the GGA PBEsol. With less exact exchange a trapped carrier tends to spread further. The cell has 126 sites, on r²SCAN's lattice from our DFT code, with the Γ point alone, a cutoff of 400 eV and the PAW files F, Ge_d_GW, O and Si_GW. The starting structure and the spin came from an earlier search over sites, shapes and spins, in r²SCAN and HSE06 in our DFT code. HSE06 relaxed it at that spin, aiming at forces under 0.05 eV/Å. Each method was then made self-consistent at that one structure and spin, from HSE06's orbitals. The contact term includes VASP's perturbative term for the core's polarisation at F and O, which VASP finds with a GGA's potential in every method. It leaves out the frozen core's polarisation at Ge and Si. The calculation is scalar-relativistic, with no spin–orbit coupling, and so has no g shift and no orbital term. It has no vibrations either. Nuclear spins, moments and abundances are from EasySpin's table, after Stone (IAEA INDC(NDS)-0658 and 0650).", "lab_check": "For nuclei other than transition-metal guests' own, the method passed its check against 73 measured couplings of 45 centres: HSE06's median error in a coupling's size was 7%, with 65 within 30%. DD-PBE0's was 7%, r²SCAN's 10% and PBEsol's 19%. HSE06's median error in 16 measured quadrupole couplings' sizes was 8%, and 58 of 71 centres had the point group of their source's model. Signs weren't checked, and many of the measured values were read from abstracts or from others' tables. Another 8 measured centres have no finished calculation.", "known_error": "In tests in HSE06 on a few centres, the largest coupling of the atom with the most spin changed by up to 7% in a cell twice as large (5 centres, in SiC, AlN, Si₃N₄ and HfO₂), by up to 3% with a higher cutoff and finer grids (9 centres), and by under 1% when relaxed further (10). In the first two of those tests, weaker couplings changed by up to 11% and 6%. All of those were at the Γ point. For five more centres in smaller cells of InGaZnO₄, In₂O₃ and ZnO, three of them at a mean-value point, the higher cutoff and finer grids changed none by over 4%. In narrower gaps the spin reaches further, and the errors are larger: for Se⁺ in Si, in PBEsol, 512 sites on a mesh changed the nearest Si's coupling by about 20%, and a weaker one by over a factor of two. Each PAW file was tested on a few small radicals or free ions, against all-electron X2C in PySCF in the same functional, with the coupling's operator by our own code. Each isotope below has VASP's error in a for the worst test with s-like spin, and for the worst with pure p or d spin, whose a comes from polarisation alone, where there was such a test. Those errors are percentages of the all-electron HSE06 value, and a positive one lies on the side away from zero. With p or d spin, much of r²SCAN's and PBEsol's difference from HSE06 in a is this error in the core's treatment, so b and the atoms' spins compare the functionals more fairly. The field gradients weren't tested in that way. Quadrupole couplings of B, Zn, Ga, Ge and In may be somewhat off. Searching 61 defects again, with three times the random moves, found a lower state at 7 of their 183 stable charges (4%).", "definitions": "Couplings are for H = S·A·I, with the state's whole spin S, and include the sign of the isotope's magnetic moment. The isotropic part a is the contact term. The axial part b is half of the dipolar principal value of largest size, so an axial tensor has a + 2b along its axis and a − b across it. At g = 2, 28.0 MHz splits a line by 1 mT. Vzz is the electric field gradient's principal value of largest size, and η is |Vxx − Vyy|/|Vzz|. In the methods other than HSE06, b and Vzz are from the principal values whose axes lie nearest to HSE06's. An atom's spin is the net spin, in electrons, of all the space that is nearer to it than to any other atom, so a vacancy's is shared among its neighbours. The parts by angular momentum are those within its PAW sphere, which misses much of a diffuse orbital and can take in some of a neighbour's. Places are in Å from the defect's middle. They and the axes are in the Cartesian frame of the primitive cell below. A small v is a vacancy.", "notes": ["In the search this charge was never the lowest, at any Fermi level in the gap, so it would be seen only out of equilibrium, as after light or irradiation."], "structure_in_HSE06": {"in_words": "One Si lies on a 4-fold site of Ge, with 1 F at 1.60 Å and 3 O at 1.60 to 1.62 Å. One F lies 0.64 Å from a 2-fold site of O, with 1 Si at 1.60 Å, 4 O at 2.48 to 2.80 Å and 1 Ge at 2.54 Å. Those two atoms are 1.60 Å apart.", "atoms_as_element_x_y_z_spin": ["Si -0.74 -0.26 0.15 0.00", "F 0.74 0.26 -0.15 0.09", "O -1.48 1.10 0.58 0.00", "O -0.68 -1.35 1.33 0.00", "O -1.35 -0.88 -1.21 0.01", "Ge 2.04 -0.92 -2.00 0.50"]}, "spin_on_all_atoms_by_element": {"HSE06": {"F": 0.09, "Ge": 0.52, "O": 0.39, "Si": 0.0}, "DD-PBE0": {"F": 0.09, "Ge": 0.53, "O": 0.38, "Si": 0.0}, "r²SCAN": {"F": 0.09, "Ge": 0.5, "O": 0.4, "Si": 0.0}, "PBEsol": {"F": 0.09, "Ge": 0.47, "O": 0.44, "Si": 0.0}}, "isotopes": {"¹⁹F": {"I": "1/2", "γ/2π_MHz/T": 40.078, "natural_abundance_percent": 100.0, "tests_on_radicals": {"with s-like spin": {"all_electron_a_in_HSE06_MHz": 999, "VASP's_error_percent": {"HSE06": -1, "r²SCAN": 7, "PBEsol": 0}}, "with pure p spin": {"all_electron_a_in_HSE06_MHz": 153, "VASP's_error_percent": {"HSE06": 32, "r²SCAN": 205, "PBEsol": 59}}, "VASP's_error_in_b_in_HSE06_percent": 1}}, "²⁹Si": {"I": "1/2", "γ/2π_MHz/T": -8.465, "natural_abundance_percent": 4.6832, "tests_on_radicals": {"with s-like spin": {"all_electron_a_in_HSE06_MHz": -416, "VASP's_error_percent": {"HSE06": 1, "r²SCAN": -5, "PBEsol": 2}}, "with pure p spin": {"all_electron_a_in_HSE06_MHz": -145, "VASP's_error_percent": {"HSE06": 3, "r²SCAN": -15, "PBEsol": 8}}, "VASP's_error_in_b_in_HSE06_percent": -1}}, "⁷³Ge": {"I": "9/2", "γ/2π_MHz/T": -1.49, "Q_barn": -0.19, "natural_abundance_percent": 7.73, "tests_on_radicals": {"with s-like spin": {"all_electron_a_in_HSE06_MHz": -209, "VASP's_error_percent": {"HSE06": -3, "r²SCAN": -4, "PBEsol": 0}}, "with pure p spin": {"all_electron_a_in_HSE06_MHz": -60.2, "VASP's_error_percent": {"HSE06": -12, "r²SCAN": -18, "PBEsol": 1}}, "VASP's_error_in_b_in_HSE06_percent": -1}}, "¹⁷O": {"I": "5/2", "γ/2π_MHz/T": -5.774, "Q_barn": -0.0256, "natural_abundance_percent": 0.038, "tests_on_radicals": {"with s-like spin": {"all_electron_a_in_HSE06_MHz": -275, "VASP's_error_percent": {"HSE06": 3, "r²SCAN": 15, "PBEsol": 6}}, "with pure p spin": {"all_electron_a_in_HSE06_MHz": -58.8, "VASP's_error_percent": {"HSE06": 5, "r²SCAN": 69, "PBEsol": 19}}, "VASP's_error_in_b_in_HSE06_percent": 2}}}, "about_the_shells": "No symmetry was imposed on the runs. The approximate point group has those of the crystal's operations that keep the nearby atoms within 0.07 Å (0.2 Å in a flexible network, if its bonds match), and the main spins and their couplings within 15%, in HSE06 or on a mesh if one was run. Spins and tensors are averaged over it, since the supercell and its k-point often have less symmetry than the defect. Where they split like nuclei by more than that, the group found is too low. A shell is the nuclei of one element that lie about as far from the defect's middle and whose principal values match within about 5% of the largest, by symmetry or by chance. Its values are their mean, and its place, neighbours and axis are those of one of them. Only the defect's own atoms, those with the most spin and the most strongly coupled are given, and none that lies nearly as close to the defect's image in the next cell. The values are for one frozen structure, whose spin can be gathered on fewer atoms than ESR finds. A real centre that hops or tunnels between like distortions shows their average, and one on another of the host's sites may differ.", "approximate_point_group": "C1", "shells": [{"nucleus": "¹⁹F", "count": 1, "role": "the defect's own", "place_Å": "0.74 0.26 -0.15", "from_the_nearest_atom_with_the_most_spin_Å": 2.54, "neighbours": "1 Si at 1.60 Å", "spin_on_each_atom": {"HSE06": 0.093, "DD-PBE0": 0.094, "r²SCAN": 0.09, "PBEsol": 0.087}, "spin_in_its_sphere_in_HSE06": {"s": 0.006, "p": 0.036}, "isotropic_a_MHz": {"HSE06": 645, "DD-PBE0": 666, "r²SCAN": 666, "PBEsol": 575}, "core's_part_of_a_in_HSE06_MHz": -48.7, "axial_b_MHz": {"HSE06": 87.2, "DD-PBE0": 88.0, "r²SCAN": 90.9, "PBEsol": 83.3}, "principal_values_in_HSE06_MHz": [820, 559, 558], "axis_of_b_in_HSE06": "-0.40 0.59 0.70"}, {"nucleus": "²⁹Si", "count": 1, "role": "the defect's own", "place_Å": "-0.74 -0.26 0.15", "from_the_nearest_atom_with_the_most_spin_Å": 3.58, "neighbours": "1 F at 1.60 Å and 3 O at 1.60 to 1.62 Å", "spin_on_each_atom": {"HSE06": 0.001, "DD-PBE0": 0.001, "r²SCAN": 0.002, "PBEsol": 0.002}, "isotropic_a_MHz": {"HSE06": -3.14, "DD-PBE0": -2.37, "r²SCAN": -4.05, "PBEsol": -6.39}, "axial_b_MHz": {"HSE06": -0.43, "DD-PBE0": -0.43, "r²SCAN": -0.4, "PBEsol": -0.37}, "principal_values_in_HSE06_MHz": [-3.99, -2.98, -2.45], "axis_of_b_in_HSE06": "0.94 0.16 -0.29"}, {"nucleus": "⁷³Ge", "count": 1, "role": "the one with the most spin in HSE06", "place_Å": "2.04 -0.92 -2.00", "neighbours": "3 O at 1.77 to 1.78 Å", "spin_on_each_atom": {"HSE06": 0.502, "DD-PBE0": 0.515, "r²SCAN": 0.485, "PBEsol": 0.434}, "spin_in_its_sphere_in_HSE06": {"s": 0.215, "p": 0.161, "d": 0.007}, "isotropic_a_MHz": {"HSE06": -769, "DD-PBE0": -789, "r²SCAN": -747, "PBEsol": -683}, "axial_b_MHz": {"HSE06": -19.9, "DD-PBE0": -20.9, "r²SCAN": -18.9, "PBEsol": -15.7}, "principal_values_in_HSE06_MHz": [-809, -750, -749], "axis_of_b_in_HSE06": "-0.62 0.25 0.74", "quadrupole_coupling_eQVzz/h_MHz": {"HSE06": -9.04, "DD-PBE0": -8.9, "r²SCAN": -9.4, "PBEsol": -13.8}, "η_in_HSE06": 0.77}, {"nucleus": "¹⁷O", "count": 1, "place_Å": "1.61 -2.49 -2.68", "from_the_nearest_atom_with_the_most_spin_Å": 1.77, "neighbours": "2 Ge at 1.74 to 1.77 Å", "spin_on_each_atom": {"HSE06": 0.116, "DD-PBE0": 0.114, "r²SCAN": 0.117, "PBEsol": 0.12}, "spin_in_its_sphere_in_HSE06": {"s": 0.01, "p": 0.092}, "isotropic_a_MHz": {"HSE06": -84.2, "DD-PBE0": -85.5, "r²SCAN": -88.0, "PBEsol": -80.9}, "core's_part_of_a_in_HSE06_MHz": 14.8, "axial_b_MHz": {"HSE06": -19.3, "DD-PBE0": -19.2, "r²SCAN": -19.7, "PBEsol": -18.8}, "principal_values_in_HSE06_MHz": [-123, -65.3, -64.5], "axis_of_b_in_HSE06": "-0.30 0.79 0.53", "quadrupole_coupling_eQVzz/h_MHz": {"HSE06": -6.83, "DD-PBE0": -6.87, "r²SCAN": -6.59, "PBEsol": -6.61}, "η_in_HSE06": 0.69}, {"nucleus": "¹⁷O", "count": 1, "place_Å": "1.91 0.23 -3.36", "from_the_nearest_atom_with_the_most_spin_Å": 1.78, "neighbours": "2 Ge at 1.73 to 1.78 Å", "spin_on_each_atom": {"HSE06": 0.091, "DD-PBE0": 0.09, "r²SCAN": 0.092, "PBEsol": 0.095}, "spin_in_its_sphere_in_HSE06": {"s": 0.01, "p": 0.069}, "isotropic_a_MHz": {"HSE06": -90.3, "DD-PBE0": -91.2, "r²SCAN": -92.9, "PBEsol": -88.3}, "core's_part_of_a_in_HSE06_MHz": 10.5, "axial_b_MHz": {"HSE06": -14.9, "DD-PBE0": -14.9, "r²SCAN": -15.1, "PBEsol": -14.3}, "principal_values_in_HSE06_MHz": [-120, -75.9, -75.0], "axis_of_b_in_HSE06": "-0.09 -0.14 0.99", "quadrupole_coupling_eQVzz/h_MHz": {"HSE06": -7.43, "DD-PBE0": -7.47, "r²SCAN": -7.2, "PBEsol": -7.22}, "η_in_HSE06": 0.48}, {"nucleus": "¹⁷O", "count": 1, "place_Å": "3.73 -1.06 -1.46", "from_the_nearest_atom_with_the_most_spin_Å": 1.78, "neighbours": "2 Ge at 1.74 to 1.78 Å", "spin_on_each_atom": {"HSE06": 0.123, "DD-PBE0": 0.122, "r²SCAN": 0.125, "PBEsol": 0.126}, "spin_in_its_sphere_in_HSE06": {"s": 0.008, "p": 0.102}, "isotropic_a_MHz": {"HSE06": -61.3, "DD-PBE0": -62.8, "r²SCAN": -65.6, "PBEsol": -58.4}, "core's_part_of_a_in_HSE06_MHz": 17.1, "axial_b_MHz": {"HSE06": -21.5, "DD-PBE0": -21.4, "r²SCAN": -21.8, "PBEsol": -20.5}, "principal_values_in_HSE06_MHz": [-104, -40.6, -39.1], "axis_of_b_in_HSE06": "0.95 -0.21 -0.23", "quadrupole_coupling_eQVzz/h_MHz": {"HSE06": -6.84, "DD-PBE0": -6.89, "r²SCAN": -6.57, "PBEsol": -6.59}, "η_in_HSE06": 0.78}, {"nucleus": "¹⁷O", "count": 1, "place_Å": "1.32 -3.09 0.47", "from_the_nearest_atom_with_the_most_spin_Å": 3.37, "neighbours": "2 Ge at 1.74 to 1.75 Å", "spin_on_each_atom": {"HSE06": 0.01, "DD-PBE0": 0.01, "r²SCAN": 0.01, "PBEsol": 0.01}, "spin_in_its_sphere_in_HSE06": {"s": 0.001, "p": 0.002}, "isotropic_a_MHz": {"HSE06": -8.47, "DD-PBE0": -8.01, "r²SCAN": -10.2, "PBEsol": -11.2}, "core's_part_of_a_in_HSE06_MHz": 0.19, "axial_b_MHz": {"HSE06": -0.67, "DD-PBE0": -0.69, "r²SCAN": -0.69, "PBEsol": -0.49}, "principal_values_in_HSE06_MHz": [-9.81, -7.81, -7.79], "axis_of_b_in_HSE06": "0.09 0.74 -0.66", "quadrupole_coupling_eQVzz/h_MHz": {"HSE06": -7.68, "DD-PBE0": -7.71, "r²SCAN": -7.42, "PBEsol": -7.44}, "η_in_HSE06": 0.6}, {"nucleus": "¹⁷O", "count": 1, "place_Å": "-1.35 -0.88 -1.21", "from_the_nearest_atom_with_the_most_spin_Å": 3.49, "neighbours": "1 Si at 1.62 Å and 1 Ge at 1.75 Å", "spin_on_each_atom": {"HSE06": 0.009, "DD-PBE0": 0.009, "r²SCAN": 0.009, "PBEsol": 0.009}, "spin_in_its_sphere_in_HSE06": {"s": 0.001, "p": 0.002}, "isotropic_a_MHz": {"HSE06": -7.39, "DD-PBE0": -7.0, "r²SCAN": -8.26, "PBEsol": -9.58}, "core's_part_of_a_in_HSE06_MHz": 0.13, "axial_b_MHz": {"HSE06": -0.58, "DD-PBE0": -0.61, "r²SCAN": -0.6, "PBEsol": -0.43}, "principal_values_in_HSE06_MHz": [-8.56, -6.82, -6.79], "axis_of_b_in_HSE06": "0.96 0.03 -0.27", "quadrupole_coupling_eQVzz/h_MHz": {"HSE06": -6.74, "DD-PBE0": -6.77, "r²SCAN": -6.51, "PBEsol": -6.53}, "η_in_HSE06": 0.43}], "agreement_between_methods": {"about": "Each is against HSE06. The overlap is 1 − Σ|s − s′|/Σ(|s| + |s′|) over all atoms, and is 1 where their spins are the same. The counts and the mean are over the shells above that have a principal value of 5 MHz or more in HSE06, and the mean is of the changes' sizes, in the principal value whose axis lies nearest to that of HSE06's largest.", "DD-PBE0": {"overlap_of_the_atoms'_spins": 0.98, "shells_with_the_same_sign_of_a": "7 of 7", "same_strongest_shell": true, "mean_change_in_the_largest_principal_value_percent": 2}, "r²SCAN": {"overlap_of_the_atoms'_spins": 0.98, "shells_with_the_same_sign_of_a": "7 of 7", "same_strongest_shell": true, "mean_change_in_the_largest_principal_value_percent": 6}, "PBEsol": {"overlap_of_the_atoms'_spins": 0.93, "shells_with_the_same_sign_of_a": "7 of 7", "same_strongest_shell": true, "mean_change_in_the_largest_principal_value_percent": 11}}, "host_crystal": {"space_group": "P3_121", "primitive_cell_Å": ["4.9873 0.0000 0.0000", "-2.4936 4.3191 0.0000", "0.0000 0.0000 5.6746"], "supercell_matrix": [[0, 1, -2], [2, -1, 0], [-3, -2, 0]], "nearest_image_Å": 12.4}, "run_times": ["a rough start in PBEsol or PBEsol+U, an HSE06 relaxation, and the couplings in HSE06 and then in the three other methods, in VASP (126 atoms): 5,848 s on 16 vCPUs (AMD EPYC)."]}